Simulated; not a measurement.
{"formula": "Ba2OsH6", "space_group": "Fm-3m", "property": "orbital make-up of the electronic states", "method": {"name": "r²SCAN, with Löwdin's projections of the states", "program": "our DFT code", "known_error": "In our tests on 61 crystals, our DFT code and VASP agreed within 0.05 eV on a centre and 1 point on a share nine times in ten, but another choice of orbitals often changes a share by 10 to 60% of itself, and typically moves a centre by 0.1 eV, or by 0.3 for an early metal's d and 0.7 for a metal's p."}, "notes": ["Our DFT code projects the states on free atoms' orbitals, made orthogonal by Löwdin's method, and our own script averages over energy, so counts and shares are approximate.", "A shell's centre is the mean energy of the middle 80% of its filled states, over all its element's atoms, and its marks are the means around their 10% and 90% points. Its count includes its share of the bonds, so a formally empty shell has one too.", "Energies are from the valence-band top, and states are counted down to −12 eV, or −17 for Ba 5p. A shell may have gaps between its marks, so its centre is a mean and needn't be a level. Weight in a distant band can pull a mark far out, and the centre too.", "The shares of the highest filled and the lowest empty state are means over any states that are degenerate with them. Those within 0.3 eV can differ, since a flatter band nearby can outweigh that state.", "The rest of the states lies in shells that aren't named, such as most elements' outer s, or in no orbital, as between the atoms. Most metals' empty p shells aren't projected on, so their neighbours' counts and shares take in part of that weight.", "The empty d shell of Ba is projected on for the shares, and not for the counts.", "The d shell of Ba is wide enough to take in part of the neighbours' states, so its weight in the filled states can be too high.", "These states are calculated without spin–orbit coupling, which would split Ba 5p and Os 5d.", "The remaining notes are on the crystal's structure and ground state.", "The gap in r²SCAN is typically 20 to 30% too narrow, by our tests.", "With spin–orbit coupling a gap in r²SCAN is usually too narrow, so it needn't be nearer the real one than the gap without."], "structure": {"cell": {"a": 8.056}, "sites": [["Ba", "8c", 0.25, 0.25, 0.25], ["Os", "4a", 0, 0, 0], ["H", "24e", 0.215, 0, 0]], "relaxed_in": "r²SCAN", "starting_structure": "a calculated one from the Materials Project"}, "values": {"filled_shells": {"Ba 5p": {"electrons_per_atom": 6.0, "centre_eV": -12.56, "lower_mark_eV": -12.9, "upper_mark_eV": -11.8}, "Os 5d": {"electrons_per_atom": 7.5, "centre_eV": -1.14, "lower_mark_eV": -4.4, "upper_mark_eV": -0.1}, "H 1s": {"electrons_per_atom": 1.3, "centre_eV": -3.23, "lower_mark_eV": -5.3, "upper_mark_eV": -2.1}}, "shares_within_0.3_eV_of_the_valence_band_top_percent": {"Os 5d": 89, "Ba 5d": 7, "H 1s": 1, "the rest": 3}, "shares_within_0.3_eV_of_the_conduction_band_bottom_percent": {"Ba 5d": 62, "Os 5d": 28, "H 1s": 4, "the rest": 5}, "shares_of_the_highest_filled_state_percent": {"Os 5d": 94, "Ba 5d": 3, "the rest": 3}, "shares_of_the_lowest_empty_state_percent": {"Ba 5d": 47, "Os 5d": 34, "H 1s": 11, "the rest": 8}}, "ground_state": {"method": "r²SCAN", "program": "our DFT code", "energy_above_hull_meV_per_atom": 0, "magnetic_order": "none"}, "notes_on_the_results": {"notes": ["The highest energy at which Ba 5p holds most of the states is −12.15 eV, and the next band begins 5.50 eV above that."]}, "run_times": {"this_property": ["Our DFT code, r²SCAN single point with density of states, 2 runs (9 atoms, 6×6×6 k-mesh, 12×12×12 k-mesh for the density of states): 10 to 11 s each on 4 vCPUs (AMD EPYC).", "Of these, the runs added for the analysis of the shells (methods run: r²SCAN) used 40 vCPU-seconds.", "Of these, the runs added for the analysis of the band edges (methods run: r²SCAN) used 44 vCPU-seconds.", "A calculation may also rest on runs that weren't added for it."]}}